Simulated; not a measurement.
{"formula": "Ca5Pt2Ga", "space_group": "I4/mcm", "property": "optical response and colour of a metal", "method": {"name": "r²SCAN", "program": "dft", "known_error": "In our tests on 21 metals, its reflectance near 633 nm missed the measured one by 4 percentage points in the median, but by 19 to 28 in copper, TiN and AuAl₂, and in an earlier test by 38 in VN."}, "notes": ["The spectrum is that of independent particles, without local fields or spin–orbit coupling. The free electrons' damping isn't calculated, but taken as 0.1 eV. The transitions between bands are smeared by 0.1 eV, and their lifetimes, which would smooth peaks and dips, are left out.", "A reflectance is a flat surface's at normal incidence, and the colour is that of its mirror reflection in daylight. They and ε are means over polarisations. The film is free-standing and has that mean ε, and the sunlight is AM1.5G. The sphere is far smaller than the wavelength, and a value for a range is a mean over photon energy.", "The lowest plasmon is taken as the first energy at which ε₁ rises through zero with an ε₂ under 2, or under 5 if that zero is sharp. The strongest peak of energy loss can lie far higher. Over 8 eV ε₁ often grazes zero, so the plasmon can be many eV wide, and another zero could have counted. Its energy hasn't been tested against measurement."], "values": {"unscreened_plasma_energy_of_free_electrons_eV": 2.11, "least_unscreened_plasma_energy_over_polarisations_eV": 2.0, "polarisation_of_plasmon_and_onset": "none, as they are those of the mean ε", "lowest_plasmon_eV": 10.16, "interband_onset_eV": null, "reflectance_percent": {"450 nm": 55, "550 nm": 55, "633 nm": 59, "650 nm": 59}, "permittivity_at_633_nm": {"ε1": -5.7, "ε2": 15}, "interband_ε2": {"0.5 eV": 62, "0.75 eV": 38, "1 eV": 28, "1.25 eV": 25, "1.5 eV": 25, "2 eV": 14, "3 eV": 5.9, "5 eV": 4.2}, "plasmonic_quality_−ε1/ε2_at_633_nm": 0.39, "colour_CIELAB": {"L*": 80, "a*": 1, "b*": 2, "C*": 3}, "sunlight_absorbed_by_an_opaque_piece_percent": 42, "daylight_through_a_10_nm_film_percent": 34, "width_of_hyperbolic_range_eV": 0.0, "absorption_of_a_small_sphere_in_water_um2_per_um3": {"400 to 700 nm": 30, "700 to 1350 nm": 5.9}, "mean_interband_ε2_from_800_to_2500_nm": 33}, "structure": {"cell": {"a": 7.743, "c": 14.208}, "sites": [["Ca", "4c", 0, 0, 0], ["Ca", "16l", 0.1718, 0.6718, 0.1377], ["Pt", "8h", 0.3745, 0.8745, 0], ["Ga", "4a", 0, 0, 0.25]], "relaxed_in": "r²SCAN", "starting_structure": "a guess, made by putting other elements into another crystal's structure, and relaxing or resizing it with learned potentials"}, "ground_state": {"method": "r²SCAN", "program": "dft", "energy_above_hull_meV_per_atom": 1, "magnetic_order": "none"}, "notes_on_the_results": {"notes": ["The free electrons' plasma energy is 2.11 eV (2.2 across c and 2.0 along c). The mean ε₁ first rises through zero at 1.14 eV, but with an ε₂ of 25 that is too damped to count as a plasmon. The lowest zero that is sharp, or has little loss, is the plasmon at 10.16 eV.", "Up to 8 eV, the mean ε₂ of the transitions between bands has a local peak of 6.0 at 4.7 eV. It is already over 1 at 0.3 eV, the lowest energy that is looked at, so no onset is given. A clear window, in which it stays under 1 just above the plasmon, is looked for only where the plasmon lies under 5 eV.", "At 633 nm, depending on the polarisation, it reflects 56% across c and 65% along c, a contrast of 9 points.", "Between 0.5 and 5 eV, a small sphere of it in water absorbs with its most prominent peak at 4.04 eV, where its cross-section for each volume is 73 μm² per μm³ and ε is −1.8 + 4.2i for the polarisation that absorbs most. The sphere's plasmon needs ε₁ near −3.5 and a small ε₂.", "From 3.45 eV to 4.37 eV, ε₁ is negative for one polarisation and positive for another, and that is the widest of several such stretches. But to count as hyperbolic it has to be larger in size than ε₂ in both, and no such range is 0.05 eV wide. Within that stretch it comes nearest at 4.12 eV, where ε is −1.3 + 3.9i across c and 1.7 + 5.1i along c."]}, "run_times": {"this_property": ["r²SCAN single point with independent-particle optics (16 atoms, 147 k-points, 287 bands, k·p interpolation between the k-points): 3.4 min on 4 vCPUs (AMD EPYC)."]}}